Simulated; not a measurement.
{"formula": "CsK(ClO4)2", "space_group": "R-3m", "property": "phonon spectrum", "method": {"name": "harmonic phonons by finite displacements in r²SCAN", "program": "The DFT code for the forces and phonopy 4.13 for the interpolation, with our own scripts for the force constants and sums", "known_error": "In our tests of r²SCAN on insulators without moments, the highest optical frequency at Γ, without any longitudinal shift, was typically 1.3% from the measured one (91 crystals) and the entropy at 298 K 1.2% (62), with nine in ten within about 6 and 4%, but one soft polar mode was 30% too low."}, "notes": ["The force constants are from frozen waves at 4 distinct wavevectors, on a superlattice that is at least 11 Å across. One further wave was calculated apart, and the interpolation doesn't use it.", "The LO–TO splitting is from Born charges and ε∞ found by perturbation theory with r²SCAN.", "The optical frequencies at Γ are without the shift of the longitudinal modes.", "The sums over the modes are given whether or not the crystal survives to each temperature, and leave out anharmonicity and thermal expansion.", "An instability between the calculated wavevectors could be missed, as could a weak one to a uniform strain.", "The Debye temperature is that of a Debye spectrum with the same mean frequency, and can lie far from the usual one, which rests on the sound waves.", "Wavevectors q are in the reciprocal axes of the conventional cell.", "The remaining notes are on the crystal's structure and ground state.", "The gap in r²SCAN is typically 20 to 30% too narrow, by our tests."], "caution": "Some of these results are doubtful; see the notes after them.", "values": {"has_imaginary_modes": false, "highest_frequency_cm-1": 1178, "optical_frequencies_at_gamma_cm-1": [32, 32, 64, 67, 67, 80, 80, 91, 92, 100, 120, 120, 147, 147, 161, 459, 459, 460, 460, 616, 616, 618, 618, 627, 632, 945, 945, 1093, 1093, 1107, 1107, 1122, 1143], "highest_longitudinal_frequency_at_gamma_cm-1": 1178, "frequencies_at_zone_boundary_cm-1": {"q = (0, 1/2, 1)": [22, 38, 46, 48, 51, 66, 71, 73, 80, 85, 86, 97, 100, 113, 123, 142, 151, 171, 458, 458, 460, 465, 616, 617, 619, 620, 629, 630, 945, 945, 1094, 1101, 1107, 1112, 1144, 1160], "q = (1/2, 0, 1/2)": [32, 40, 42, 54, 59, 66, 70, 76, 76, 78, 85, 95, 100, 116, 122, 143, 150, 171, 458, 460, 460, 462, 616, 618, 620, 621, 627, 629, 945, 945, 1096, 1106, 1117, 1124, 1139, 1141], "q = (0, 0, 3/2)": [39, 39, 45, 45, 46, 46, 48, 58, 83, 83, 91, 92, 104, 116, 116, 149, 149, 172, 459, 459, 460, 460, 617, 617, 617, 617, 633, 634, 945, 946, 1094, 1094, 1106, 1106, 1142, 1178]}, "dispersion_cm-1": {"(ζ, 0, 0)": {"ζ = 0": [0, 0, 0, 32, 50, 64, 67, 78, 80, 80, 91, 92, 100, 120, 120, 147, 161, 168, 459, 459, 460, 460, 616, 618, 618, 624, 627, 632, 945, 945, 1093, 1107, 1107, 1122, 1143, 1156], "ζ = 3/4": [19, 25, 39, 46, 58, 61, 68, 73, 79, 85, 94, 96, 100, 110, 115, 149, 151, 168, 458, 459, 460, 462, 617, 618, 618, 619, 630, 632, 945, 945, 1095, 1099, 1106, 1119, 1142, 1160], "ζ = 3/2": [22, 38, 46, 48, 51, 66, 71, 73, 80, 85, 86, 97, 100, 113, 123, 142, 151, 171, 458, 458, 460, 465, 616, 617, 619, 620, 629, 630, 945, 945, 1094, 1101, 1107, 1112, 1144, 1160]}, "(ζ, ζ, 0)": {"ζ = 0": [0, 0, 0, 32, 50, 64, 67, 78, 80, 80, 91, 92, 100, 120, 120, 147, 161, 168, 459, 459, 460, 460, 616, 618, 618, 624, 627, 632, 945, 945, 1093, 1107, 1107, 1122, 1143, 1156], "ζ = 1/3*": [30, 42, 42, 55, 62, 64, 71, 75, 77, 81, 95, 96, 100, 100, 121, 148, 150, 171, 457, 459, 461, 464, 611, 616, 621, 624, 629, 629, 945, 945, 1094, 1105, 1116, 1131, 1132, 1142], "ζ = 1/2": [22, 38, 46, 48, 51, 66, 71, 73, 80, 85, 86, 97, 100, 113, 123, 142, 151, 171, 458, 458, 460, 465, 616, 617, 619, 620, 629, 630, 945, 945, 1094, 1101, 1107, 1112, 1144, 1160]}, "(0, 0, ζ)": {"ζ = 0": [0, 0, 0, 32, 32, 67, 67, 80, 80, 82, 91, 92, 100, 120, 120, 147, 147, 172, 459, 459, 460, 460, 616, 616, 618, 618, 632, 635, 945, 945, 1093, 1093, 1107, 1107, 1143, 1178], "ζ = 3/4*": [20, 20, 25, 39, 39, 59, 59, 74, 82, 82, 91, 92, 102, 118, 118, 148, 148, 172, 459, 459, 460, 460, 617, 617, 618, 618, 633, 634, 945, 946, 1093, 1093, 1107, 1107, 1142, 1178], "ζ = 3/2": [39, 39, 45, 45, 46, 46, 48, 58, 83, 83, 91, 92, 104, 116, 116, 149, 149, 172, 459, 459, 460, 460, 617, 617, 617, 617, 633, 634, 945, 946, 1094, 1094, 1106, 1106, 1142, 1178]}}, "density_of_states": {"bin_width_cm-1": 100, "percent_of_modes": [34, 15, 0, 0, 11, 0, 17, 0, 0, 6, 3, 13]}, "mean_frequency_cm-1": 437, "mean_frequency_by_element_cm-1": {"Cs": 53, "K": 116, "Cl": 646, "O": 473}, "debye_temperature_of_the_mean_frequency_K": 839, "widest_gap_cm-1": 310, "branch_groups": [{"branches": 15, "range_cm-1": [0, 123], "kinetic_energy_percent": {"O": 58, "Cs": 20, "Cl": 14}}, {"branches": 3, "range_cm-1": [142, 172], "kinetic_energy_percent": {"K": 59, "O": 37}}, {"branches": 4, "range_cm-1": [457, 465], "kinetic_energy_percent": {"O": 100}}, {"branches": 6, "range_cm-1": [611, 635], "kinetic_energy_percent": {"O": 80, "Cl": 20}}, {"branches": 2, "range_cm-1": [945, 946], "kinetic_energy_percent": {"O": 100}}, {"branches": 6, "range_cm-1": [1093, 1178], "kinetic_energy_percent": {"O": 56, "Cl": 44}}], "zero_point_energy_meV_per_atom": 81.3, "vibrational_free_energy_meV_per_atom": {"50 K": 80, "100 K": 75, "200 K": 58, "298 K": 33, "600 K": -76, "1000 K": -271}, "vibrational_entropy_J_per_K_mol_atoms": {"50 K": 5.8, "100 K": 12.4, "200 K": 21.1, "298 K": 27.3, "600 K": 41.0, "1000 K": 52.6}, "isochoric_heat_capacity_J_per_K_mol_atoms": {"50 K": 7.7, "100 K": 11.0, "200 K": 14.3, "298 K": 17.0, "600 K": 21.7, "1000 K": 23.6}, "isochoric_specific_heat_at_298_K_J_per_g_K": 0.551, "mean_on_site_force_constant_N_per_m": {"Cs": 26, "K": 39, "Cl": 1325, "O": 345}, "rms_displacement_along_one_axis_at_298_K_Å": null, "rms_displacement_along_one_axis_at_0_K_Å": null, "rms_displacement_by_axis_at_298_K_Å": null}, "structure": {"cell": {"a": 5.724, "c": 21.769}, "sites": [["Cs", "3a", 0, 0, 0], ["K", "3b", 0, 0, 0.5], ["Cl", "6c", 0, 0, 0.2342], ["O", "6c", 0, 0, 0.1678], ["O", "18h", 0.1377, 0.8623, 0.2569]], "relaxed_in": "r²SCAN", "starting_structure": "a calculated one from the Materials Project"}, "ground_state": {"method": "r²SCAN", "program": "dft", "energy_above_hull_meV_per_atom": 21, "magnetic_order": "none"}, "notes_on_the_results": {"notes": ["No mode is imaginary at the wavevectors that were calculated. Between them the interpolation dips to 17i cm⁻¹ in a few modes, which is probably its own error. Calculated directly at q = (1/4, 0, 1), where it gave 14i, the lowest mode is 19 cm⁻¹. At its other dips, calculated directly, the lowest mode is 20 cm⁻¹ at q = (0, 1/5, 1).", "The zone's boundary is listed only where a wave doubles the cell. The softest mode there has 47% of its kinetic energy on Cs, 27% on O, 14% on Cl and 13% on K.", "The displacements are unsettled and may be far off, and the sums at 50 to 200 K are less sure than the rest, since they rest on the longest waves, which the interpolation makes too soft.", "The dispersion's lines are in the reciprocal axes of the conventional cell, and run from Γ up to the wave that doubles the primitive cell. A point with * is interpolated, which is least sure for the lowest branches, and can make a real mode imaginary. At ζ = 0 the longitudinal modes have their shift for that direction. Here the interpolation may well make the lowest modes too soft."]}, "run_times": {"this_property": ["r²SCAN single point, 15 runs (12 atoms): from 9 s to 19 s (both of those: 4×4×4 k-mesh) on 4 vCPUs (AMD EPYC), summing to 3.8 min.", "r²SCAN single point, 51 runs: from 8 s (24 atoms, 32 k-points) to 34 s (48 atoms, 12 k-points) on 16 vCPUs, summing to 12 min.", "r²SCAN DFPT permittivity and Born charges with their ground state (12 atoms, 4×4×4 k-mesh, further k-points of its own for the field's response): 14 s on 4 vCPUs (Intel Xeon 6975P-C).", "phonopy, phonon spectrum and thermal properties from given force constants (12 atoms): 3 s on 4 vCPUs (AMD EPYC).", "phonopy, phonon density of states from given force constants (12 atoms): 2 s on 4 vCPUs (AMD EPYC).", "phonopy, phonon dispersion from given force constants (12 atoms): 2 s on 4 vCPUs (AMD EPYC).", "Together these used 3.5 vCPU-hours."]}}